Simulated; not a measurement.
{"film": "amorphous In₂O₃", "defect": "a proton", "series": "Protons in whole cells of amorphous In–Ga–Zn oxides, from film to film", "method": "Plane-wave PAW DFT in our DFT code, at the one k-point (¼, ¼, ¼) and at the film's own fixed lattice. r²SCAN found the structures, with the middle of a smooth cutoff at 330 eV in the searches and then at 540 eV. HSE06, DD-PBE0 and HISS are single points at those structures, at 510 eV. DD-PBE0 has 1/ε∞ = 0.243 of exact exchange, by the film's calculated ε∞, and HISS is a double range-separated hybrid. An even number of electrons was relaxed without spin, and then tested for a lower magnetic state in r²SCAN, but not in the hybrids. \"HSE06, relaxed\" has each structure converged again in HSE06. The search alone was at the k-point (½, ½, ½). A site is named by the metals about its O in the perfect film. The proton was relaxed from three starts on every O, and from more on the lower ones, with no anneal of the film. The hydride was relaxed in holes throughout the cell, and again about the lowest. A minimum or a hop wasn't kept if its atoms that move over 0.5 Å are 20 or more, and form a chain across the cell, and so join their own images. A glass can relax for good when it's disturbed. So at low or limiting minima the defect was undone and the film relaxed, and any gain of over 0.05 eV was added back there, and at each minimum that is nearer to that film than to the first. That test can miss a gain, so a low site may still owe some of its depth to one. It can also find a gain that a form hadn't taken, which puts that form too high. At −1, H was also searched throughout the cell as a hydroxyl beside two electrons that metals trap, mostly by drawing two metals together as the O between them made way. That search was at (¼, ¼, ¼), and passed over any form whose undoing left the glass itself lower. Each such form has its own correction for images. It had no hops, so how fast it arises is unknown. Hops between those minima were then tried in rounds, the likeliest to carry the flow first, by nudged elastic bands or from guessed saddles, and each saddle was converged and relaxed down both sides. It gets the lesser of their gains, and lies no lower than either. A converged elastic band also joins its own ends, at its top, and a low one that failed to was run longer, with twice the images. A band can step over a narrow saddle or a gain, or pass through a minimum or a hop that spans the cell, and so may join its ends too low. The search paired only minima whose O lie within 3.5 Å in the perfect film, and tried at most two hops between two O. But the film can shift two O together, so a last stage also allowed pairs whose O lie further apart, and any hop that was guessed to be low. It tried those that were likely to lower the way across, in up to six rounds. The long-range barrier is the top of the lowest way that was found from a site to its own periodic image, over the cell's lowest site, without the zero-point energy. The diffusivity D is that of one defect in equilibrium on the whole periodic network, as the mean of three axes. The search aims at the lowest way in any direction, so D is often that of one channel, which repeats from cell to cell. Rates are from harmonic transition-state theory with quantum modes and no thermal expansion, times Skodje and Truhlar's tunnelling factor for a parabolic barrier. A prefactor is one saddle's rate divided by exp(−barrier/kT), so it includes the zero-point energy, which the barrier leaves out. Every method's rate has r²SCAN's prefactor, in which any other mode within 15 cm⁻¹ of zero counts as 15. The modes are the whole cell's, at the search's settings. A site's share of the time includes its vibrations' free energy, and a rate from the lowest site counts only for that site's share. Only the sites and saddles that matter most were converged at 540 eV, and have their own hybrids and modes. The rest keep the search's energies, moved as those moved on average, though a hybrid can reorder them by a few tenths of an eV. A linear fit of ours, of the hybrids' energies to interatomic distances, then picked any further minima of charge +1 that a hybrid might put under the lowest, and up to three of those were converged too. One was passed over if it lay in another relaxed film, or if its own or a neighbour's undoing showed a gain in r²SCAN, or by that fit one of over half its depth in a hybrid. No value is the fit's. It also picked saddles to converge, where their assumed heights made a hybrid's way across seem too low or too high. A step's free energy is never taken as lower than that of either end. Where unconverged minima more than halved D in that way, the weightiest were converged too. A missed hop would make D too low, and a missed deeper site too high. A real film also has rarer and deeper sites than one cell, and other defects that trap, so fewer defects should move more slowly there. A formation energy has the Fermi level at the same method's conduction edge, with the atoms at rest, counts O from ½O₂ and H from ½H₂, and has Kumagai and Oba's correction for a charge's images, as the mean over the cell's converged structures at that charge. The level is the Fermi level at which the lowest forms that were found at the two charges tie, wherever they lie in the cell. It's counted from that edge, so one in the gap is negative. D at the edge is for the Fermi level at the conduction edge, if the proton freely becomes the cell's lowest hydride or, where that was searched, its lowest hydroxyl beside two trapped electrons, which are assumed not to move. It counts H's own three modes in each. A hydride can in fact hop, which may raise it by several decades where the (+1/−1) level is in the gap, while a lower form at −1 would lower it. In, Ga and Zn count as bonded to O within 2.65, 2.35 and 2.5 Å, and to H within 2.45, 2.2 and 2.25. A bond to O is broken or made if it passes that by 0.15 Å on both sides.", "film's_making": "The film is modelled by 7 cubic, periodic and stoichiometric cells of 180 atoms, with no surface and no hydrogen of their own. A learned potential cooled each from a melt, at 30 K/ps from 1,900 to 700 K, at no pressure. Most compositions were cooled more slowly, but those like this one then tend to crystallise. 5 more of this film's cells were dropped for beginning to crystallise. r²SCAN relaxed the cells to zero pressure, though a cube keeps a shear stress of about 1 GPa, and aged them: it put a vacancy (neutral, and +2) or a proton at each O, or a hydride beside each metal atom, relaxed, undid that and relaxed again, and kept any form that was over 0.04 eV lower with no O–O or metal–metal bond. A wider search can still find lower ones. A sputtered or ALD film isn't made so, and its structure may differ.", "known_errors": "In six cells of different compositions, r²SCAN's search went on with more starts at every O and about 70% more hops, but within its limits on which minima it pairs. That moved the barrier by at most 0.04 eV (3%), and D at 300 °C by at most 0.4 of a decade. An anneal by a learned potential, of 32 ps at up to 900 K, then led to a deeper site in two, by 0.12 and 0.18 eV (9 and 15% of the barrier, and about a decade in D), or in all six, by up to 0.5, if changes that span the cell count. In 14 cells the lowest site and the two weightiest saddles were converged again in a cell eight times as large, in r²SCAN at the lower cutoff and with no new search. The heights of 27 saddles moved by 0.12 eV (root mean square; 9% of the mean barrier), and by up to 0.3, while 1 didn't converge. None of those cells was of lowered density. Some of a site's depth in a hybrid may be a gain of the film's that r²SCAN lacks. The remaining tests were of single hops in such films. At the full cutoff and with opposite finite differences, 12 hops' r²SCAN prefactors moved by 0.08 of a decade (root mean square; 20%), but the harmonic approximation itself wasn't tested. At the same structures, 31 r²SCAN barriers differed in VASP by 0.05 eV (root mean square; 6%). Against the RPA at the same structures, 36 barriers of defects with H were on average 12% lower in r²SCAN, and 7 to 8% in HSE06 and DD-PBE0, while HISS's scattered by 12%. For 24 of bare vacancies, the root mean square difference was 5% in HSE06 and DD-PBE0, 10% in r²SCAN and 14% in HISS.", "lab_check": "For H⁺ in crystalline In₂O₃, HSE06's diffusivity at 450 °C was 6 times the measured one, within our bar of 30 times, but its activation energy was 44% (0.21 eV) too high, which misses our bar of 25%. In amorphous InGaZnO₄, HSE06's diffusivity (a geometric mean of eight cells) was off from four measured ones by a factor of 12 (from the logarithms' root mean square), within the bar of 30, being about 12 times too low at 100 °C and 19 times too high at 400. Its activation energy was 54% (0.44 eV) over the slope through those four, which misses the bar of 25%, and the other methods' were 46 to 68% over. The search was widened after the first comparison, in which HSE06 had a factor of 14 and 61%. The four are from one study, by way of a later paper's figure, of films rich in H whose ratio we took to be 1:1:1, and don't lie on one line: deuterium's slope up to 200 °C is 0.89 eV, and H's from 300 °C is 1.29. In crystalline ZnO, where we set no bar as measured slopes disagree, HSE06's diffusivity at 300 °C was about 85 times two measured ones, which traps may lower. Models of films' anneals and transistors' drift that were built on like calculations have missed their tests against measurements.", "cell": {"name": "cell 6", "atoms": "In72 O108", "side_Å": 13.45, "film's_density_g/cm³": 6.77, "defects_per_cm³": "4e+20"}, "search": "480 relaxations and 381 tried hops (21 of them in the last stage) gave 330 minima and 289 saddles that were kept. Of those, 8 sites and 21 tops were converged at 540 eV and kept, which in r²SCAN at 300 °C have 99% of the defect's time and 77% of the resistance. The main ones are given.", "lowest_way_across_in_r²SCAN": {"steps": 20, "sites": "O 137 (In4), O 155 (In3), O 87 (In3), O 147 (In3), O 160 (In3), O 165 (In4), O 95 (In3), O 166 (In4), O 104 (In3), O 117 (In3), O 137 (In4)"}, "its_range_across_methods": {"eV": 0.22, "percent_of_their_mean": 15}, "that_barrier_plus_the_lowest_site's_formation_energy_eV": {"r²SCAN": -0.46, "HSE06": -0.31, "DD-PBE0": -0.04, "HISS": 0.12, "HSE06, relaxed": -0.27}, "methods_agree_on_that_one's_sign": true, "note_on_it": "In r²SCAN it rests on a shallow trap, whose electrons the band may take in a larger cell.", "notes": ["In the search, the defect was undone at 57 minima of charge +1, and the film gained under 0.05 eV at each.", "Of the minima that the fit picked, 1 was converged and kept.", "At 3 of these sites and saddles the modes failed, or didn't suit a minimum or a saddle, so the others' stand in.", "At 3 of the converged sites and tops the run in relaxed HSE06 failed or moved away, so the HSE06 single point stands in, plus the others' mean change on relaxing."], "run_times": ["rough r²SCAN relaxations of a search, in our DFT code, 58 runs (180 atoms): 37 to 212 s each on 4 vCPUs (AMD EPYC).", "rough r²SCAN searches for saddles, from guesses or nudged elastic bands, with their descents, in our DFT code, 120 runs (181 atoms): 866 to 3,678 s each on 4 vCPUs (AMD EPYC, Intel Xeon).", "rough r²SCAN searches for saddles, from guesses or nudged elastic bands, with their descents, in our DFT code, 21 runs (181 atoms): 90 to 612 s each on 8 vCPUs (AMD EPYC, Intel Xeon).", "rough r²SCAN relaxations of a search, in our DFT code, 5 runs (180 atoms): 43 to 146 s each on 8 vCPUs (AMD EPYC, Intel Xeon).", "rough r²SCAN nudged elastic bands with twice the images, and their saddles and descents, in our DFT code (181 atoms): 628 s on 8 vCPUs (AMD EPYC).", "r²SCAN relaxation and single point, in our DFT code, 7 runs (181 atoms): 12 to 19 s each on one H200.", "single points in HSE06, DD-PBE0, HISS, with the search for lower states, in our DFT code, 18 runs (181 atoms): 41 to 61 s each on one H200.", "HSE06 relaxation and single point, in our DFT code, 7 runs (181 atoms): 21 to 29 s each on one H200.", "the whole cell's rough r²SCAN force constants, by finite differences, in our DFT code, 18 runs (181 atoms): 145 to 211 s each on one H200.", "r²SCAN saddle search and single point, in our DFT code, 11 runs (181 atoms): 13 to 23 s each on one H200.", "HSE06 saddle search and single point, in our DFT code, 11 runs (181 atoms): 29 to 89 s each on one H200.", "the molecule H₂ in each method, in our DFT code (2 atoms): 69 s on one H200.", "r²SCAN saddle search and single point, in our DFT code, 10 runs (181 atoms): 265 to 600 s each on 8 vCPUs (AMD EPYC, Intel Xeon).", "single points in HSE06, DD-PBE0, HISS, with the search for lower states, in our DFT code, 11 runs (181 atoms): 39 to 54 s each on one H100.", "HSE06 saddle search and single point, in our DFT code, 9 runs (181 atoms): 31 to 71 s each on one H100.", "the whole cell's rough r²SCAN force constants, by finite differences, in our DFT code, 11 runs (181 atoms): 150 to 204 s each on one H100.", "r²SCAN relaxation and single point, in our DFT code (181 atoms): 253 s on 8 vCPUs (AMD EPYC).", "HSE06 relaxation and single point, in our DFT code (181 atoms): 23 s on one H100."]}